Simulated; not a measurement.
{"formula": "CaV4O9", "space_group": "P4/n", "property": "barrier to an ion's migration", "of": {"ion": "Ca", "charge": 2, "mechanism": "vacancy", "path": "the easiest"}, "method": {"name": "HSE06 in a supercell, on paths from nudged elastic bands in the learned potential PET-OMat", "program": "The DFT code, with UPET 0.3.1 and ASE 3.30 for the paths", "known_error": "In our tests on 21 barriers of charged defects in insulators, nearly all of them vacancies, HSE06 missed the measured one by 0.16 eV on average and was too low in 17, where r²SCAN missed by 0.13 eV; the highest of those barriers is about 2.7 eV; none of those tests was on a magnet."}, "notes": ["The barrier is the least energy, above the lowest form of one isolated vacancy, at which the hops that were found join into an endless path. The energy to make the vacancy, its binding to other defects, and zero-point motion are left out.", "The potential's own figures and the size corrections come from structures that the learned potential PET-OMat relaxed and DFT didn't. The potential was trained on PBE, and has no notion of charge.", "Each energy has its own size correction, for the strain between the defect and its periodic copies, which the potential finds in a cell of 224 atoms. By a sum over point charges, the charge's interaction with its copies makes the barrier too high by about 2.5 eV divided by the static permittivity, which wasn't calculated.", "HSE06 samples the supercell's whole zone with one special k-point.", "The search follows a limited number of forms and hops, and can miss a lower path.", "Fixed settings of the search for hops, unless a run says otherwise: BFGS relaxes the defect's forms to 0.015 eV/Å or for 150 steps, whichever comes first. Each hop is first relaxed halfway along, in up to 5 of the roomiest ways past the atoms in between. Only hops that may bear on a barrier, and a few more, get a band, by one of those ways. Another way gets one only if its middle lies below that band's top, so a lower way can be missed. A band starts with 5 to 9 images between its ends, and has springs of 1 eV/Å² and the improved tangent. FIRE moves it to 0.3 eV/Å or for 25 steps, and then, with its top image climbing and looser limits for the others, to 0.04 eV/Å or for 80 steps. A band that passes a resting place is split there. A top image that hasn't settled is then moved on its own, by BFGS. A hop is given up if its ends relax to other places, if over 0.12 eV/Å is left on its top image, or if an atom jumps over 2.2 Å between images. In a larger cell BFGS relaxes each form and saddle to 0.01 eV/Å or for 110 steps, with a saddle kept from moving along its band. Any band still running 120 minutes into the search is stopped, and so is any relaxation at 180 minutes.", "Fixed settings of DFT's correction of a hop: it takes up to 10 quasi-Newton steps, which start from the potential's force constants and move no atom over 0.2 Å. They end once the next is predicted to change the energy by under 0.02 eV, or 0.06 after the last that is allowed, and that change is added. A saddle whose first forces reach 0.15 eV/Å (rms) is also tested by a step off it, if any step is left. HSE06 takes its own such steps after the semilocal functional's, from that one's geometry and force constants wherever it has settled the cell.", "The remaining notes are on the crystal's structure and ground state.", "r²SCAN+U can choose the wrong magnetic order, or give one to a crystal that really has none.", "A U can give moments to a compound with one d electron that really has none, as it does the metal SrVO₃, and VO₂, whose ions really pair."], "caution": "Some of these results are doubtful; see the notes after them.", "values": {"barrier_eV": 4.31, "path_crosses_the_crystal": "along c", "hops_calculated_in_DFT": [{"between": "two Ca sites", "length_Å": 5.01, "direction": "along c", "saddle_above_the_lowest_form_eV": 4.31}], "neighbours_of_the_moving_ion": {"at_the_limiting_saddle": "4 O at 2.10 Å and 4 V at 2.71 Å", "nearest_other_atom_there": "O at 3.12 Å", "nearest_O_there_had_they_not_moved": "1.97 Å", "nearest_O_when_it_is_on_its_lattice_site": "8 at 2.42 to 2.45 Å"}, "size_correction_in_the_barrier_eV": -0.53, "by_the_learned_potential_alone": {"barrier_eV": 4.49, "energies_along_the_limiting_hop_without_size_correction_eV": [0.0, 0.51, 1.47, 2.27, 3.05, 4.28, 5.03, 3.94, 1.83, 0.36, 0.0], "limiting_hop_bows_by_Å": 0.0}}, "structure": {"origin_choice": 2, "cell": {"a": 8.302, "c": 5.012}, "sites": [["Ca", "2c", 0.25, 0.25, 0.3363], ["V", "8g", 0.0366, 0.6589, 0.1304], ["O", "2a", 0.25, 0.75, 0], ["O", "8g", 0.0005, 0.3225, 0.5557], ["O", "8g", 0.0435, 0.1431, 0.0338]], "relaxed_in": "r²SCAN+U (U = 1 eV on V)", "starting_structure": "a measured one from the Crystallography Open Database"}, "ground_state": {"method": "r²SCAN+U", "program": "dft", "energy_above_hull_meV_per_atom": 8, "magnetic_order": "antiferromagnetic", "kind_of_order_is_decided_in_this_method": false}, "notes_on_the_results": {"notes": ["The supercell has 56 atoms and repeats every 8.3 Å, with the crystal's lattice held. The vacancy is made by removing Ca²⁺, against a uniform background charge, so no polaron goes with it. The lattice is r²SCAN+U's, and HSE06's own could give another barrier. The potential has no notion of charge, so its own energies may be those of another charge.", "For comparison, r²SCAN+U by the DFT code puts the limiting saddle 4.35 eV above the same form of the vacancy, with the same correction for the cell's size, where HSE06 has 4.31.", "The supercell's net moment is 0.0 μB with the vacancy at rest, and 0.0 at the saddle. Each was started from one pattern of spins, and other states of the spins or orbitals, which weren't searched, could shift the barrier.", "On the vacancy as r²SCAN+U had relaxed it, HSE06 found forces of 0.64 eV/Å (rms), and took 1 step, which moved atoms by up to 0.05 Å. On the saddle as r²SCAN+U had relaxed it, HSE06 found forces of 0.65 eV/Å (rms), and took 1 step, which moved atoms by up to 0.08 Å.", "The potential's own barrier is rough, as any over 3 eV is, since a potential learns few cells that are so squeezed. To the potential this lattice is squeezed, with a mean pressure of 4.1 GPa, which can shift its own values. PET-OMat learned the oxides and fluorides of V with a Hubbard U. PET-OMat takes no spins as input, and learned mostly from parallel ones.", "In the supercell the potential has 5.03 eV for the saddle that limits its own easiest path, and on the same structures, with no atom moved, a second potential, MACE-MPA-0, has 4.96 eV.", "The remaining notes are on the crystal's structure and ground state.", "Learned potentials relaxed some other structures of this formula and put them higher, and DFT didn't calculate them, so one may still be lower.", "The magnetic order is undecided, since the lowest states are too close to rank with confidence."]}, "run_times": {"this_property": ["HSE06 single point, 7 runs (spin-polarised): from 3.9 min (55 atoms, 1 k-point, charged cell) to 12 min (56 atoms, 2 k-points) on 16 vCPUs, summing to 47 min.", "r²SCAN+U single point, 6 runs (spin-polarised): from 30 s (55 atoms, 1 k-point, charged cell) to 78 s (56 atoms, 2 k-points) on 4 vCPUs (AMD EPYC), summing to 4.0 min.", "The learned potential PET-OMat, relaxations and nudged elastic bands for a vacancy's hops, then single points of the smaller cell in MACE-MPA-0 (55 atoms, at least 1 path, minima and saddles relaxed again with 223 atoms): 3.6 min on 16 vCPUs (AMD EPYC).", "The learned potential PET-OMat, finite-difference Hessian to precondition DFT's steps, 2 runs (55 atoms): 33 to 34 s each on 4 vCPUs (AMD EPYC).", "Together these used 14 vCPU-hours."]}}